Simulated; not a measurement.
{"formula": "V4Ni2Rh3", "space_group": "C2/m", "property": "plasma frequency and Fermi velocity", "method": {"name": "r²SCAN", "program": "The DFT code and BoltzTraP2 26.3.1", "known_error": "In our tests on 28 metals, its plasma frequencies missed the measured ones by 13% in the median and were mostly too high, most of all in the magnets Fe and FeSn, at 1.7 and 2.6 times the measured."}, "notes": ["BoltzTraP2 interpolated the bands from 4953 irreducible k-points. The sums over the Fermi surface are at 300 K, without spin–orbit coupling. The plasma frequency is Drude's, unscreened. All electrons are taken to have one mean free path λ, which isn't calculated. Correlations that make electrons heavier are left out.", "These are the figures of the magnetic order that is given, and can change much with that order.", "The remaining notes are on the crystal's structure and ground state.", "r²SCAN can give a metal moments that are too large, or that the real one lacks, and can choose the wrong order."], "values": {"plasma_frequency_eV": 2.88, "rms_fermi_velocity_1e5_m_per_s": 2.11, "resistivity_times_mean_free_path_1e-16_ohm_m2": 14.0, "lowest_plasma_frequency_eV": 2.23, "highest_plasma_frequency_eV": 3.54, "resistivity_times_mean_free_path_along_best_axis_1e-16_ohm_m2": 9.12, "resistivity_times_mean_free_path_along_worst_axis_1e-16_ohm_m2": 21.4}, "structure": {"cell": {"a": 8.355, "b": 3.744, "c": 7.758, "beta": 108.2}, "sites": [["V", "4i", 0.013, 0, 0.3359], ["V", "4i", 0.3328, 0, 0.1114], ["Ni", "4i", 0.3362, 0, 0.782], ["Rh", "2a", 0, 0, 0], ["Rh", "4i", 0.3309, 0, 0.4345]], "relaxed_in": "r²SCAN", "starting_structure": "a calculated one from the Alexandria database"}, "ground_state": {"method": "r²SCAN", "program": "dft", "energy_above_hull_meV_per_atom": 78, "magnetic_order": "antiferromagnetic"}, "notes_on_the_results": {"notes": ["The plasma frequency is 3.54 eV along b, 2.74 at 8° from a and 2.23 at 8° from the normal to the ab plane, with a root mean square of 2.88. On their own k-mesh, these sums have 0.91 states per eV and atom at the Fermi level.", "The resistivity times λ is 9.12 × 10⁻¹⁶ Ω m² along b, 17.3 along a and 21.4 normal to the ab plane, with a harmonic mean of 14.0."]}, "run_times": {"this_property": ["r²SCAN single point with band energies, 35 runs (18 atoms, 384 k-points, spin-polarised): from 36 s (bands at 100 k-points) to 3.1 min (bands at 310 k-points) on 16 vCPUs, summing to 35 min.", "BoltzTraP2, band interpolation and Boltzmann transport, 4 runs (18 atoms): from 7 s (30 bands, 100 irreducible k-points) to 31 s (32 bands, 1,830 irreducible k-points) on 4 vCPUs (AMD EPYC), summing to 55 s.", "BoltzTraP2, band interpolation and Boltzmann transport (18 atoms, 32 bands, 4,953 irreducible k-points): 76 s on 32 vCPUs (AMD EPYC).", "Together these used 10 vCPU-hours."]}}